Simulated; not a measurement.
{"formula": "Mg2NbPt3Bi3", "space_group": "Cc", "property": "relaxed structure and formation energy", "method": {"name": "r²SCAN", "program": "dft", "known_error": "On compounds other than oxides and halides in our tests, it missed measured formation enthalpies by 0.06 eV per atom and volumes by 1.6% on average. Its competing phases and elements may have used any of our builds. Put on one zero, their energies agreed within 0.13 meV per atom in nine of ten, but about one magnetic run in fifty ended in another state."}, "notes": ["A learned potential took the relaxation's first steps, and DFT finished it. No distortion of lower symmetry was looked for, except any that an order of spins or orbitals brings, so the crystal may be unstable against one.", "The values with spin–orbit coupling rest on a further run, with no atom moved. All the others leave it out. In our tests on four compounds of Pb, formation energies lay 0.12 eV per atom below measured enthalpies on average without the coupling, and 0.03 below with it.", "The hull is built from a list of measured and predicted phases of these elements, in the same method. Most of those were relaxed by a learned potential and then loosely by DFT, which in a few left the potential's cell as it was.", "In our tests the cohesive energies of 22 transition metals missed by 0.4 eV per atom on average, and a compound carries its elements' errors in proportion.", "Without spin–orbit coupling, which lowers free atoms of Tl, Pb, Bi and Po, the cohesive energy is too high.", "A label such as Mg1 counts that element's sites, in the structure's order.", "Our list of phases has no other structure of this formula, so none was compared."], "caution": "Some of these results are doubtful; see the notes after them.", "structure": {"cell": {"a": 7.892, "b": 13.658, "c": 7.879, "beta": 109.48}, "sites": [["Mg", "4a", 0, 0.0833, 0], ["Mg", "4a", 0.0093, 0.2527, 0.5005], ["Nb", "4a", 0.0089, 0.4178, 0.0046], ["Pt", "4a", 0.3636, 0.4164, 0.123], ["Pt", "4a", 0.3884, 0.2397, 0.6231], ["Pt", "4a", 0.3943, 0.0734, 0.1389], ["Bi", "4a", 0.2436, 0.0847, 0.7579], ["Bi", "4a", 0.2598, 0.2446, 0.2494], ["Bi", "4a", 0.2663, 0.41, 0.7497]], "relaxed_in": "r²SCAN", "before_relaxation": {"source": "a calculated one from the Open Quantum Materials Database", "space_group": "Cc", "cell": {"a": 7.945, "b": 13.736, "c": 7.927, "beta": 109.51}, "sites": [["Mg", "4a", 0, 0.0832, 0], ["Mg", "4a", 0.006, 0.252, 0.5002], ["Nb", "4a", 0.0057, 0.4174, 0.0026], ["Pt", "4a", 0.3633, 0.4165, 0.1221], ["Pt", "4a", 0.385, 0.2414, 0.6227], ["Pt", "4a", 0.3903, 0.0744, 0.1363], ["Bi", "4a", 0.2427, 0.0847, 0.7561], ["Bi", "4a", 0.2572, 0.2454, 0.2488], ["Bi", "4a", 0.2623, 0.411, 0.7487]]}}, "values": {"formation_energy_eV_per_atom": -0.524, "energy_above_hull_meV_per_atom": 39, "cohesive_energy_eV_per_atom": 4.27, "band_gap_eV": 0.0, "states_at_fermi_level_per_eV_per_atom": 0.06, "unenhanced_sommerfeld_coefficient_mJ_per_K2_per_mol_of_atoms": 0.14, "density_g_per_cm3": 11.23, "volume_Å3_per_atom": 22.24, "magnetic_order": "none", "formation_energy_with_spin_orbit_eV_per_atom": -0.457, "band_gap_with_spin_orbit_eV": 0.0, "states_at_fermi_level_with_spin_orbit_per_eV_per_atom": 0.07, "dimensions_of_bonding": 3, "is_polar": true, "nearest_neighbours_Å": {"Nb–Pt": 2.64, "Pt–Bi": 2.77, "Mg–Pt": 2.8}, "neighbours": {"Mg1 and Mg2": "4 Pt at 2.80 to 2.94 Å and 6 Bi at 3.11 to 3.24 Å", "Nb": "4 Pt (2 at 2.64, 1 at 2.66 and 1 at 2.72 Å) and 6 Bi at 3.19 to 3.34 Å", "Pt1 and Pt2": "1 Nb at 2.64 Å, 4 Bi at 2.77 to 2.83 Å and 3 Mg at 2.80 to 2.89 Å", "Pt3": "2 Nb at 2.66 and 2.72 Å, 4 Bi at 2.77 to 2.84 Å and 2 Mg at 2.88 and 2.94 Å", "Bi1, Bi2 and Bi3": "4 Pt at 2.77 to 2.84 Å, 4 Mg at 3.11 to 3.24 Å and 2 Nb at 3.19 to 3.34 Å"}, "lowest_mixture_of_other_formulas": [{"formula": "MgPt", "space_group": "P4/mmm", "share_of_atoms": 0.444, "formation_energy_eV_per_atom": -0.912, "structure_is_by_analogy": true}, {"formula": "Bi", "share_of_atoms": 0.333}, {"formula": "NbPt", "space_group": "P4/mmm", "share_of_atoms": 0.222, "formation_energy_eV_per_atom": -0.71, "structure_is_by_analogy": true}], "energy_above_that_mixture_meV_per_atom": 39}, "notes_on_the_results": {"notes": ["The states at the Fermi level are averaged over about 0.1 eV. Its bands overlap so little that this average may be what gives it most of them, so they and the Sommerfeld coefficient are only rough.", "The formation energy is relative to hcp Mg, bcc Nb, fcc Pt and rhombohedral Bi.", "No lower state came from starting with parallel or opposed spins.", "It has no gap, as the valence and conduction bands overlap, by at least 0.05 eV.", "With spin–orbit coupling any gap is at most 0.02 eV.", "Its bands, in r²SCAN, touch or overlap only slightly, and that functional can close a real gap."]}, "run_times": {"relaxation_and_ground_state": ["The learned potential PET-MAD, first guess at the structure, which DFT may not use (18 atoms): 18 s on 4 vCPUs (AMD EPYC).", "r²SCAN single point (18 atoms, 3×3×3 k-mesh, spin-polarised): 61 s on 4 vCPUs (Intel Xeon).", "r²SCAN single point, 12 runs: from 19 s (18 atoms, 96 k-points, light settings) to 2.4 min (36 atoms, 48 k-points, spin-polarised, light settings) on 16 vCPUs (Intel Xeon), summing to 11 min.", "r²SCAN relaxation (18 atoms, 60 k-points, 6 steps): 26 s on 16 vCPUs (Intel Xeon).", "r²SCAN single point with band energies, 3 runs (18 atoms, 5×5×5 k-mesh): from 21 s (bands at 12 k-points) to 74 s (bands at 191 k-points) on 16 vCPUs (Intel Xeon), summing to 2.2 min.", "r²SCAN single point with density of states (18 atoms, 60 k-points, 480-point k-mesh for the density of states): 1.7 min on 16 vCPUs (Intel Xeon).", "r²SCAN+SOC single point with density of states (18 atoms, 60 k-points, 480-point k-mesh for the density of states): 20 min on 16 vCPUs (Intel Xeon).", "r²SCAN+SOC single point with band energies (18 atoms, 60 k-points, bands at 11 k-points): 85 s on 16 vCPUs (Intel Xeon).", "Together these used 10 vCPU-hours."]}}